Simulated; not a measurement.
{"material": "amorphous As₂₂Te₄₉S₂₉", "nominal_atomic_percent": {"As": 22.0, "S": 29.0, "Te": 49.0}, "how_its_cells_were_made": "A learned potential (a NEP) cooled 6 melts of about 100 atoms (starting temperature 1200 K) at 0.7 K/ps, under 0.3 GPa, and another, PET-MAD, annealed them. VASP, in r²SCAN+rVV10 without spin, then relaxed each glass's atoms and volume at 0 K. The melts were cooled under a load, which was chosen to bring six trial glasses near their measured densities. So fast a quench leaves more disorder than a real glass has, and the composition may really crystallise or unmix.", "cell": "Number 3 of 6. One cell's values scatter about the glass's.", "atoms_in_the_cell": {"As": 22, "S": 29, "Te": 49}, "structure": {"method": "A learned potential's quench, last relaxed in r²SCAN+rVV10 by our DFT code.", "cubic_cell_side_angstrom": 14.721, "positions_angstrom": {"As": [[9.93, 14.66, 4.74], [12.55, 6.41, 6.64], [12.89, 4.76, 11.97], [11.17, 0.65, 8.57], [2.9, 7.76, 2.07], [4.31, 3.44, 14.03], [9.22, 5.85, 5.74], [4.04, 11.23, 2.86], [12.15, 12.17, 6.3], [7.82, 4.68, 8.66], [9.76, 2.9, 11.0], [14.62, 7.79, 12.22], [2.63, 9.37, 5.19], [10.12, 13.22, 1.64], [1.09, 3.58, 0.96], [3.31, 5.77, 14.11], [1.58, 13.33, 3.08], [14.14, 8.06, 1.11], [14.16, 9.52, 5.74], [7.28, 4.87, 14.51], [5.48, 4.57, 11.26], [13.1, 0.09, 2.17]], "S": [[10.92, 4.87, 6.91], [8.06, 0.79, 5.74], [8.96, 2.67, 8.89], [3.58, 0.36, 9.03], [11.26, 4.58, 10.41], [10.83, 0.88, 10.84], [3.83, 11.33, 5.12], [7.56, 4.47, 6.4], [3.24, 8.71, 7.24], [0.29, 13.98, 1.28], [2.76, 2.16, 0.27], [5.74, 3.8, 9.17], [0.85, 6.93, 2.56], [11.33, 1.56, 5.31], [9.48, 0.49, 2.55], [1.66, 0.63, 4.0], [12.72, 6.89, 12.94], [3.75, 13.4, 2.28], [1.17, 5.1, 14.03], [12.03, 12.88, 2.8], [8.37, 2.88, 14.56], [3.97, 7.88, 4.1], [14.18, 10.11, 2.14], [3.92, 5.79, 1.59], [3.81, 3.12, 11.8], [13.71, 5.0, 5.28], [12.95, 9.73, 3.75], [0.67, 8.87, 14.13], [12.19, 9.93, 6.8]], "Te": [[14.08, 6.28, 8.89], [6.68, 11.27, 2.58], [14.66, 13.98, 11.71], [14.3, 1.89, 10.92], [5.97, 12.22, 7.86], [11.94, 12.79, 8.86], [11.77, 3.77, 14.13], [6.46, 7.64, 8.65], [9.36, 6.18, 13.72], [6.53, 0.72, 11.77], [9.87, 4.44, 2.77], [13.53, 1.8, 8.28], [10.9, 14.58, 14.19], [4.16, 6.87, 10.75], [8.2, 13.26, 11.21], [13.61, 9.95, 10.89], [6.03, 8.08, 12.45], [2.56, 0.18, 6.73], [6.45, 9.03, 0.86], [2.35, 11.13, 11.34], [8.88, 8.11, 7.32], [4.15, 10.07, 14.4], [9.18, 11.62, 5.29], [0.12, 12.11, 5.9], [8.82, 12.31, 8.05], [11.3, 10.09, 0.05], [5.38, 12.43, 13.66], [3.79, 2.7, 6.65], [11.1, 8.85, 10.48], [6.19, 14.64, 4.47], [12.24, 12.73, 12.63], [1.25, 5.78, 5.54], [11.38, 6.81, 3.13], [9.86, 8.85, 2.11], [6.06, 2.34, 3.15], [7.4, 5.52, 2.39], [2.69, 13.32, 12.98], [9.75, 10.18, 12.49], [13.85, 0.84, 4.67], [3.75, 3.64, 4.12], [8.13, 6.78, 11.07], [1.5, 4.58, 8.0], [13.99, 2.14, 14.42], [5.95, 11.7, 10.8], [6.85, 1.0, 14.51], [1.49, 12.02, 8.68], [5.91, 0.23, 8.47], [1.17, 9.24, 8.55], [7.56, 9.33, 5.16]]}}, "density": {"method": "The volume that VASP's r²SCAN+rVV10 gave after the learned potential's quench.", "known_error": "It was about 4% under the measured density in 32 chalcogenide glasses and films.", "g_per_cm3": 4.6}, "thermal_conductivity": {"method": "Calculated by the harmonic theory of Allen and Feldman, in r²SCAN+rVV10 without spin, by our plane-wave PAW DFT code. That relaxed the cell's atoms again at its volume, to 0.003 eV/Å, and found its force constants by perturbation theory, at 300 eV and Γ. They were interpolated to 4×4×4 wavevectors, with the long-ranged forces of the Born charges. A mode's diffusivity sums its couplings to the others by the heat flux, and we gave that sum's delta function a Gaussian's standard deviation of 0.37 meV, which is four spacings of the lower half of the modes. The modes have Bose–Einstein statistics, and the structure is frozen at every temperature. Anharmonicity, the long free paths of sound waves, any electrons' heat and a film's interfaces are left out.", "known_error": "It usually reads low, and it failed its check on changes. For about 35 chalcogenide glasses and films at room temperature, it gave a median of about 0.75 of the measured value, and 0.6 to 1.15 for eight in ten. Most bulk selenides read about 0.7, as did Ge₂Sb₂Te₅, the best-measured film, while one laboratory's films and two Te-rich glasses mostly read high. It followed the changes among bulk Ge–Ga–Se glasses, but among like tellurides it did worse than assuming none. Other temperatures are unchecked, and many such glasses soften or crystallise below 600 K.", "at_300_k_w_per_m_k": 0.139, "along_x_y_and_z_at_300_k_w_per_m_k": [0.14, 0.12, 0.158], "by_temperature_w_per_m_k": {"100 K": 0.127, "150 K": 0.134, "200 K": 0.137, "250 K": 0.138, "300 K": 0.139, "400 K": 0.14, "500 K": 0.141, "600 K": 0.141}}, "dielectric_response": {"method": "Perturbation theory in r²SCAN+rVV10 by our DFT code, on one shifted k-point, with the ions' part from the harmonic modes at Γ. One soft mode can dominate that part in a cell.", "known_error": "These weren't checked against measurements, and defect levels in a quenched cell's gap can inflate them. In 99 chalcogenide cells the electronic constant was a median 6% above that of a method in VASP, and the static one 9%. In this cell, the program warned that the k-points may be too few for this response.", "electronic_dielectric_constant": 11.2, "static_dielectric_constant": 20.0, "mean_born_charges_e": {"As": 1.97, "S": -1.52, "Te": 0.02}}, "run_times": ["r²SCAN+rVV10 relaxation, perturbation theory with a field and Allen–Feldman sums in our DFT code (100 atoms): 614 s on 16 vCPUs (AMD EPYC)."]}